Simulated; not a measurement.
{"series": "Capture at the levels of La_Hf–Cu_i in monoclinic HfO₂", "what_changes": "the charge", "about": "These values are gathered from the members' own records, and the series may have further members that aren't given here. A pair of members is compared in the methods that have both. The methods disagree on it if two put it in opposite orders, each by more than any stated margin, and it's otherwise too close to tell if one is within that margin. Signs are counted likewise. A percentage is null where the mean size is within the margin. Agreement between methods doesn't show that they're right.", "quantities": [{"quantity": "the level above the valence band, in eV", "methods_and_checks": ["DFT, in supercells of 120 to 224 sites, with the screened hybrid HSE06, r²SCAN with 1/ε∞ of exact exchange (DD-r²SCAN), the middle-range hybrid HISS and plain r²SCAN. Each has its own band edges and its own curves, along the line between the two charges' minima. A small v is a vacancy. HSE06's levels passed their lab check, missing 55 measured ones, mostly in Si, Ge and GaN, by 0.13 eV on average (10% of the gap), while HISS's and r²SCAN's failed it. HSE06's differences within a host missed by 0.14 eV, nearly their own mean size, its only three in oxides were about 0.4 eV too shallow, and no gate oxide or silicon nitride was checked."], "members": [{"member": "(+2/+1)", "note": "Its own record has further notes.", "HSE06": 0.97, "DD-r²SCAN": 1.29, "r²SCAN": 0.63}, {"member": "(+1/0)", "note": "Its own record has further notes.", "HSE06": 2.65, "DD-r²SCAN": 3.25, "HISS": 3.21, "r²SCAN": 1.89}, {"member": "(0/-1)", "note": "-1 is never the stable charge. Its own record has further notes.", "HSE06": 5.17, "DD-r²SCAN": 5.69, "HISS": 5.93, "r²SCAN": 4.32}, {"member": "(-1/-2)", "note": "-1 is never the stable charge.", "HSE06": 4.82, "DD-r²SCAN": 5.35, "HISS": 5.57, "r²SCAN": 3.98}]}, {"quantity": "the mean of the two charges' relaxation energies, in eV", "methods_and_checks": ["DFT, in supercells of 120 to 224 sites, with the screened hybrid HSE06, r²SCAN with 1/ε∞ of exact exchange (DD-r²SCAN), the middle-range hybrid HISS and plain r²SCAN. Each has its own band edges and its own curves, along the line between the two charges' minima. A small v is a vacancy. These missed their lab check: 20 in HSE06, mostly in GaN, were too large by 0.17 eV on average (53% of their mean), as an offset and not a factor, though changes within a host were good to 28%."], "members": [{"member": "(+2/+1)", "note": "Its own record has further notes.", "HSE06": 1.07, "DD-r²SCAN": 1.11, "HISS": 1.18, "r²SCAN": 0.9}, {"member": "(+1/0)", "note": "Its own record has further notes.", "HSE06": 1.63, "HISS": 1.75, "r²SCAN": 1.46}, {"member": "(0/-1)", "note": "-1 is never the stable charge. Its own record has further notes. HSE06's, DD-r²SCAN's, HISS's and r²SCAN's rest on an extended curve.", "HSE06": 1.14, "DD-r²SCAN": 1.22, "r²SCAN": 1.08}, {"member": "(-1/-2)", "note": "-1 is never the stable charge.", "HSE06": 0.99, "HISS": 1.05, "r²SCAN": 0.92}]}, {"quantity": "the classical barrier to capturing an electron, in eV, where the level is in the gap and the curves give one under 2.5", "methods_and_checks": ["DFT, in supercells of 120 to 224 sites, with the screened hybrid HSE06, r²SCAN with 1/ε∞ of exact exchange (DD-r²SCAN), the middle-range hybrid HISS and plain r²SCAN. Each has its own band edges and its own curves, along the line between the two charges' minima. A small v is a vacancy. These missed their lab check: half of 16 in HSE06 were 0.12 to 2.3 eV where the measured activation energy is under 0.09, so a high one doesn't show that the real capture is slow."], "members": [{"member": "(+2/+1)", "note": "Its own record has further notes. HSE06's is over 2.5. r²SCAN's rests on an extended curve."}, {"member": "(+1/0)", "note": "Its own record has further notes."}, {"member": "(0/-1)", "note": "-1 is never the stable charge. Its own record has further notes. HSE06's, DD-r²SCAN's, HISS's and r²SCAN's rest on an extended curve.", "HSE06": 0.07, "DD-r²SCAN": 0.01, "HISS": 0.07}, {"member": "(-1/-2)", "note": "-1 is never the stable charge. DD-r²SCAN's rests on an extended curve.", "HSE06": 0.0, "DD-r²SCAN": 0.01, "HISS": 0.0, "r²SCAN": 0.03}]}, {"quantity": "the classical barrier to capturing a hole, in eV, where the level is in the gap and the curves give one under 2.5", "methods_and_checks": ["DFT, in supercells of 120 to 224 sites, with the screened hybrid HSE06, r²SCAN with 1/ε∞ of exact exchange (DD-r²SCAN), the middle-range hybrid HISS and plain r²SCAN. Each has its own band edges and its own curves, along the line between the two charges' minima. A small v is a vacancy. These missed their lab check: half of 16 in HSE06 were 0.12 to 2.3 eV where the measured activation energy is under 0.09, so a high one doesn't show that the real capture is slow."], "members": [{"member": "(+2/+1)", "note": "Its own record has further notes.", "HSE06": 0.0, "DD-r²SCAN": 0.01, "HISS": 0.0, "r²SCAN": 0.01}, {"member": "(+1/0)", "note": "Its own record has further notes. DD-r²SCAN's, HISS's and r²SCAN's rest on an extended curve.", "r²SCAN": 0.03}, {"member": "(0/-1)", "note": "-1 is never the stable charge. Its own record has further notes. HSE06's is over 2.5."}, {"member": "(-1/-2)", "note": "-1 is never the stable charge. HSE06's is over 2.5."}]}]}